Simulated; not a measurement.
{"formula": "Sr6IrN", "space_group": "C2/m", "property": "one free layer's structure and bands, and the energy to peel it off the crystal", "method": {"name": "r²SCAN+rVV10", "program": "dft", "known_error": "In our tests its exfoliation energies lay within the wide scatter of measurements for three crystals and 35% under the one measurement for a fourth, and of gapless layers only graphene has been compared, whose work function it put 0.3 eV too low."}, "notes": ["The layer's values leave out spin–orbit coupling.", "The layer was relaxed with about 14 Å of vacuum between its images, keeping its symmetry, and wasn't tested for distortions or unstable vibrations. Its cell is converged to about 0.3% by its stress, with any steps made between relaxations in fixed cells.", "The space group and the ground state are the bulk crystal's, as are the sizes of the errors in the later notes, though their warnings about the method hold for the layer too."], "caution": "Some of these results are doubtful; see the notes after them.", "structure": {"free_layer": {"layer_group_in_its_standard_setting": "p112/m", "cell": {"a": 6.917, "b": 6.978, "gamma": 106.35}, "columns": ["element", "x", "y", "height_Å"], "atoms": [["Sr", 0.2648, 0.2673, -1.822], ["Sr", 0.7352, 0.7327, -1.822], ["Sr", 0.2675, 0.7351, 0.0], ["Sr", 0.7325, 0.2649, 0.0], ["Sr", 0.2648, 0.2673, 1.822], ["Sr", 0.7352, 0.7327, 1.822], ["Ir", 0.0, 0.0, 0.0], ["N", 0.5, 0.5, 0.0]], "relaxed_in": "r²SCAN+rVV10"}, "bulk_crystal": {"cell": {"a": 7.087, "b": 12.702, "c": 6.975, "beta": 107.54}, "sites": [["Sr", "4i", 0.2574, 0, 0.7241], ["Sr", "8j", 0.2217, 0.3566, 0.7397], ["Ir", "2a", 0, 0, 0], ["N", "2d", 0, 0.5, 0.5]], "relaxed_in": "r²SCAN+rVV10", "starting_structure": "a calculated one from the Alexandria database"}}, "values": {"exfoliation_energy_meV_per_Å2": 46.2, "exfoliation_energy_meV_per_atom": 272, "layer_band_gap_eV": 0.0, "layer_states_at_fermi_level_per_eV_per_atom": 0.8, "layer_work_function_eV": 2.58, "layer_magnetic_order": "none", "layer_thickness_between_outermost_nuclei_Å": 3.64, "layer_strain_when_freed_percent": {"least": -2.0, "greatest": 0.3}, "layer_spacing_in_the_crystal_Å": 6.35, "shortest_contact_between_layers_Å": 4.41}, "ground_state": {"method": "r²SCAN+rVV10", "program": "dft", "energy_above_hull_meV_per_atom": 93, "magnetic_order": "none"}, "notes_on_the_results": {"notes": ["Those differ slightly, which adds to the error of any difference between the runs, and can by itself fail a check.", "The shortest contact between the crystal's layers is Sr–Sr, which may be partly a chemical bond, unlike those in the van der Waals crystals of our tests.", "The remaining notes are on the crystal's structure and ground state.", "No moments are counted, by the atomic spheres and the net moment, but the run that gives the ground state's energy is spin-polarised, which the real crystal may not be. Its spin density's absolute value adds up to 0.17 μB per atom. Other results here may be for a state without spin."]}, "run_times": {"this_property": ["r²SCAN+rVV10 single point, 7 runs (8 atoms): from 11 s (64 k-points, cell with vacuum) to 34 s (704 k-points) on 16 vCPUs (AMD EPYC), summing to 2.9 min.", "r²SCAN+rVV10 single point, 2 runs (8 atoms, 64 k-points, spin-polarised, cell with vacuum): 2.9 to 5.3 min each on 16 vCPUs (AMD EPYC).", "r²SCAN+rVV10 relaxation in a fixed cell, 5 runs (8 atoms, 64 k-points, cell with vacuum): from 12 s (3 steps) to 18 s (4 steps) on 16 vCPUs (AMD EPYC), summing to 77 s.", "r²SCAN+rVV10 single point with band energies (8 atoms, 64 k-points, bands at 100 k-points, cell with vacuum): 22 s on 16 vCPUs (AMD EPYC).", "Together these used 3.4 vCPU-hours."]}}